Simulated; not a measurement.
{"subject": "Segregation of As in place of Si, at charge 0, to the Σ7 (321)[-111] symmetric tilt boundary of Si (diamond)", "series": ["Guests in place of Si at the Σ7 (321)[-111] symmetric tilt boundary of Si (diamond), in which the guest or its charge changes", "As in place of Si, at charge 0, at the grain boundaries of Si (diamond), in which the boundary changes"], "method": "Plane-wave PAW r²SCAN, at a cutoff of 390 eV, with no spin–orbit coupling, zero-point energy or entropy. The periodic cell has 252 sites and one guest for every 1.66 nm² of the boundary, 12.2 Å from its images. Its size is fixed, and its second boundary is 15.3 Å away. The learned potential PET-MAD proposed forms at the boundary from 78 starts. r²SCAN relaxed 12 of those forms, mostly the likeliest to be lowest, and then 9 distortions of its lowest. The perfect crystal, in a cell of 216 sites, was searched likewise. Throughout, the perfect crystal included, the guest replaces one Si atom. It may prefer another sort of site, which isn't compared here. A guest beside a vacancy wasn't tried, and a large one may lie lower there. Relaxations ran to 0.015 eV/Å, looser than the program's default, on 3 k-points with a Gaussian smearing of 0.01 eV. Each energy is a single point, with a search for lower electronic states, extrapolated to no smearing. The other cells' meshes are about as dense. The other methods are such single points on r²SCAN's lowest structures, scaled to their own volume of Si: HSE06 (300 eV, lengths × 0.999), DD-PBE0 (300 eV, lengths × 1.0024) and PBEsol (300 eV, lengths × 0.9978). DD-PBE0 is the dielectric-dependent hybrid, with 8.5% of exact exchange, from r²SCAN's ε∞ of the crystal. The hybrids' search is the program's lighter one, without its test of stability. Levels are one-electron energies, averaged over the k-points and counted from the perfect crystal's valence edge in the same method. Up to four near the gap are listed, if they lie in it or have a fifth of their weight near the guest. Neighbours are an element's atoms up to 1.25 times as far as its nearest. A Bader charge is left out where the program warned that the basins are ill-defined. A segregation energy is a form's energy less that of the guest's lowest form in the perfect crystal, so a negative one means that the boundary binds it. For that, the perfect crystal's form was copied to places in the middle of a grain of the same cell and relaxed there, and their mean is the zero. The other methods take one copy, and are corrected by how far that lies from the mean in r²SCAN. Whether the guest would dissolve or precipitate isn't tested.", "known_errors": "In our tests on 11 cases in semiconductors, twice the area moved the lowest segregation energy by 0.02 eV on average (5% of the mean size, and at most 0.15 eV). Harder searches on other potentials found a form over 0.05 eV lower, in the bulk or at the boundary, in none of 20 random cases.", "lab_check": "Too few measurements could be compared to pass or fail our segregation energies in semiconductors. The mean error of r²SCAN was 0.62 eV for 3 enthalpies in polycrystalline Si (52% of their size, with all of ours too weakly bound). The median of three of our higher-energy boundaries stood for a polycrystal.", "clean_boundary": {"method": "r²SCAN", "crystal": "diamond", "sigma": 7, "disorientation_deg": 38.21, "energy_J_m2": 0.729, "excess_volume_A": 0.06, "work_of_separation_J_m2": 2.62, "roomiest_hole_radius_A": 2.76, "roomiest_hole_radius_in_the_bulk_A": 2.36, "repeat_in_coincidence_cells": 1, "found_by": "A search of 673 trials on interatomic potentials, ranked by the learned PET-MAD, varied the grains' slide, the boundary's number of atoms and its repeat, at the crystal's composition. r²SCAN relaxed the lowest candidates, and this is the lowest of those that ended soundly, or the simplest that ties with it."}, "gap_of_the_perfect_crystal_eV": {"r²SCAN": 0.77, "HSE06": 1.13, "DD-PBE0": 0.99, "PBEsol": 0.47}, "doubts": ["Some of these results are doubtful; see the notes after them."], "in_the_perfect_crystal": [{"form": "in place of Si", "note": "An electron or hole lies mostly in the host's states.", "r²SCAN": {"site_without_the_guest": {"neighbours": "4 Si at a mean 2.36 Å", "Voronoi_volume_A3": 20.2}, "guest_to_neighbours_A": {"Si": [2.43, 2.43, 2.43, 2.43]}, "guest_Voronoi_volume_A3": 21.5, "largest_move_of_the_host_A": 0.07, "guest_Bader_charge_e": -1.19, "guest_Hirshfeld_moment_muB": 0.0, "levels": []}}], "in_a_grains_middle": [{"form": "in place of Si", "r²SCAN": {"site_without_the_guest": {"neighbours": "4 Si at a mean 2.37 Å", "Voronoi_volume_A3": 20.4}, "guest_to_neighbours_A": {"Si": [2.42, 2.44, 2.46, 2.46]}, "guest_Voronoi_volume_A3": 21.9, "largest_move_of_the_host_A": 0.09, "guest_Bader_charge_e": -1.07, "guest_Hirshfeld_moment_muB": 0.01, "cell_moment_muB": 0.33, "levels": [{"eV": 0.9, "filling": 0.7, "share_on_the_guest": 0.04, "share_within_3.2_A": 0.2}], "copies_from_their_mean_eV": [-0.01, 0.0, 0.0, 0.0, 0.01, 0.01]}, "HSE06": {"guest_Hirshfeld_moment_muB": 0.02, "levels": [{"eV": 1.24, "filling": 0.7, "share_on_the_guest": 0.04, "share_within_3.2_A": 0.21}]}, "DD-PBE0": {"guest_Hirshfeld_moment_muB": 0.04}, "PBEsol": {"guest_Hirshfeld_moment_muB": 0.0}}], "at_the_boundary": [{"form": "in place of Si, 1.3 Å from the plane", "such_places_per_nm2": 1.8, "r²SCAN": {"site_without_the_guest": {"neighbours": "4 Si at a mean 2.41 Å", "Voronoi_volume_A3": 21.8}, "guest_to_neighbours_A": {"Si": [2.36, 2.4, 2.4]}, "guest_Voronoi_volume_A3": 23.9, "largest_move_of_the_host_A": 0.3, "guest_Bader_charge_e": -0.97, "guest_Hirshfeld_moment_muB": 0.09, "cell_moment_muB": 1.0, "levels": [{"eV": 0.34, "filling": 1.0, "share_on_the_guest": 0.11, "share_within_3.2_A": 0.47}, {"eV": 0.93, "filling": 0.0, "share_on_the_guest": 0.05, "share_within_3.2_A": 0.31}], "segregation_energy_eV": -0.46}, "HSE06": {"guest_Hirshfeld_moment_muB": 0.1, "levels": [{"eV": 0.47, "filling": 1.0, "share_on_the_guest": 0.11, "share_within_3.2_A": 0.49}, {"eV": 1.28, "filling": 0.0, "share_on_the_guest": 0.06, "share_within_3.2_A": 0.34}]}, "DD-PBE0": {"guest_Hirshfeld_moment_muB": 0.09}, "PBEsol": {"guest_Hirshfeld_moment_muB": 0.09}}, {"form": "in place of Si, 1.2 Å from the plane (the roomiest site)", "such_places_per_nm2": 1.8, "r²SCAN": {"site_without_the_guest": {"neighbours": "4 Si at a mean 2.42 Å", "Voronoi_volume_A3": 22.9}, "guest_to_neighbours_A": {"Si": [2.41, 2.42, 2.43, 2.92]}, "guest_Voronoi_volume_A3": 25.2, "largest_move_of_the_host_A": 0.28, "guest_Hirshfeld_moment_muB": 0.1, "cell_moment_muB": 1.0, "levels": [{"eV": 0.34, "filling": 1.0, "share_on_the_guest": 0.11, "share_within_3.2_A": 0.47}, {"eV": 0.87, "filling": 0.0, "share_on_the_guest": 0.07, "share_within_3.2_A": 0.35}], "segregation_energy_eV": -0.42}}, {"form": "in place of Si, 1.1 Å from the plane", "such_places_per_nm2": 1.8, "r²SCAN": {"site_without_the_guest": {"neighbours": "4 Si at a mean 2.33 Å", "Voronoi_volume_A3": 19.6}, "guest_to_neighbours_A": {"Si": [2.35, 2.37, 2.39, 2.55]}, "guest_Voronoi_volume_A3": 20.9, "largest_move_of_the_host_A": 0.19, "guest_Bader_charge_e": -1.16, "guest_Hirshfeld_moment_muB": 0.07, "cell_moment_muB": 1.0, "levels": [{"eV": 0.83, "filling": 1.0, "share_on_the_guest": 0.07, "share_within_3.2_A": 0.32}], "segregation_energy_eV": -0.31}}, {"form": "in place of Si, 1.1 Å from the plane", "such_places_per_nm2": 1.8, "note": "An electron or hole lies mostly in the host's states.", "r²SCAN": {"site_without_the_guest": {"neighbours": "4 Si at a mean 2.31 Å", "Voronoi_volume_A3": 19.7}, "guest_to_neighbours_A": {"Si": [2.36, 2.36, 2.38, 2.4]}, "guest_Voronoi_volume_A3": 20.9, "largest_move_of_the_host_A": 0.08, "guest_Hirshfeld_moment_muB": 0.0, "levels": [], "segregation_energy_eV": -0.26}}, {"form": "in place of Si, 0.9 Å from the plane", "such_places_per_nm2": 1.8, "r²SCAN": {"site_without_the_guest": {"neighbours": "4 Si at a mean 2.36 Å", "Voronoi_volume_A3": 20.5}, "guest_to_neighbours_A": {"Si": [2.37, 2.38, 2.46, 2.49]}, "guest_Voronoi_volume_A3": 21.7, "largest_move_of_the_host_A": 0.08, "guest_Hirshfeld_moment_muB": 0.02, "cell_moment_muB": 0.34, "levels": [{"eV": 0.89, "filling": 0.7, "share_on_the_guest": 0.05, "share_within_3.2_A": 0.23}], "segregation_energy_eV": -0.15}}, {"form": "in place of Si, 1.0 Å from the plane", "such_places_per_nm2": 1.8, "note": "An electron or hole lies mostly in the host's states.", "r²SCAN": {"site_without_the_guest": {"neighbours": "4 Si at a mean 2.31 Å", "Voronoi_volume_A3": 20.0}, "guest_to_neighbours_A": {"Si": [2.36, 2.37, 2.38, 2.4]}, "guest_Voronoi_volume_A3": 21.3, "largest_move_of_the_host_A": 0.09, "guest_Hirshfeld_moment_muB": 0.0, "levels": [], "segregation_energy_eV": -0.12}}, {"form": "in place of Si, 1.7 Å from the plane (the tightest site)", "such_places_per_nm2": 1.8, "note": "An electron or hole lies mostly in the host's states.", "r²SCAN": {"site_without_the_guest": {"neighbours": "4 Si at a mean 2.33 Å", "Voronoi_volume_A3": 19.0}, "guest_to_neighbours_A": {"Si": [2.36, 2.37, 2.39, 2.45]}, "guest_Voronoi_volume_A3": 20.1, "largest_move_of_the_host_A": 0.09, "guest_Hirshfeld_moment_muB": 0.0, "levels": [], "segregation_energy_eV": -0.11}}], "lowest_form": {"segregation_energy_eV": {"r²SCAN": -0.46, "HSE06": -0.5, "DD-PBE0": -0.44, "PBEsol": -0.23}, "agreement": "The methods agree on the sign. In r²SCAN, HSE06, DD-PBE0 and PBEsol the boundary binds the guest. They span 0.27 eV, or 54% of the largest."}, "structure": {"about": "The lowest form at the boundary, relaxed in r²SCAN, in Å, from the guest outwards. The boundary is normal to z.", "cell": [[12.573, -5.88, 0.0], [3.143, 11.761, 0.0], [0.0, 0.0, 30.667]], "atoms": "As 0.00 0.00 0.00; Si -2.34 -0.03 -0.27; Si 0.65 -2.07 -1.03; Si 0.61 1.70 -1.59; Si -0.27 0.54 2.90; Si 3.00 -2.05 -0.80; Si 2.94 1.62 -1.62; Si -3.28 -1.12 1.56; Si -0.19 -3.84 0.22; Si -3.28 2.03 0.25; Si -0.13 3.80 -0.77; Si 0.64 -1.49 3.64; Si -0.18 1.28 -3.78; Si -0.16 -2.51 -3.16; Si 3.76 -0.98 1.22; Si 3.81 1.33 0.51; Si -3.29 -0.46 -2.37; Si -2.60 0.47 3.13; Si -0.20 -3.28 2.46; Si 3.76 -0.46 -2.36; Si 0.62 -0.80 -4.55; Si -2.52 -3.16 2.34; Si -2.51 -2.57 -3.03; Si -2.53 1.29 -3.76; Si -2.49 3.90 -0.87; Si 2.97 -1.51 3.43; Si 0.51 2.24 4.29; Si -3.36 2.56 2.48; Si 0.64 4.87 1.23; Si 3.73 2.73 2.35; Si -2.46 -4.58 0.52; Si 2.98 -0.86 -4.53; Si -0.17 4.37 3.46; Si -3.28 3.43 -3.05; Si -3.35 -4.27 -1.60; Si 2.84 2.18 4.41; Si -5.55 1.31 0.50; Si 3.76 -4.18 -1.47; Si -5.60 -0.99 1.22; Si 2.95 4.77 1.55; Si 3.79 3.33 -3.03; Si 0.61 5.41 -2.35; Si 0.76 -5.90 -0.27; Si 0.63 -4.64 -3.80; Si 0.63 2.94 -5.27; Si -0.22 -2.01 5.78; Si -5.66 -0.46 -2.35; Si -2.50 4.37 3.61; Si 0.57 -5.39 3.07; Si -3.39 0.05 5.24; Si 3.72 0.08 5.01; Si 6.07 -1.13 1.54; Si 6.09 2.03 0.23; Si 3.05 -5.81 0.11; Si 6.13 -0.45 -2.37; Si 2.98 -4.60 -3.71; Si 3.66 -3.69 4.12; Si 2.99 2.91 -5.21; Si -3.44 -3.70 4.39; Si 2.90 -5.44 2.62; Si -2.59 -2.06 5.84; Si -5.68 2.73 2.33; Si -0.24 1.80 6.50; Si -0.16 5.02 -4.52; Si -0.16 -6.33 -2.37; Si -6.41 -2.05 -0.77; Si -3.25 5.95 0.11; Si -0.17 -1.22 -6.71; Si -3.31 0.85 -5.94; Si -3.31 -2.98 -5.21; Si -6.48 1.62 -1.60; Si 6.05 2.55 2.48; Si 7.04 -0.02 -0.26; Si 3.77 -2.96 -5.23; Si 3.78 0.82 -5.97; Si -2.52 -1.27 -6.63; Si -5.64 3.33 -3.02; Si 0.55 -0.31 7.22; Si -2.52 5.09 -4.51; Si -2.58 1.79 6.57; Si -6.44 -1.52 3.42; Si 6.84 0.45 3.07; Si -5.73 0.07 5.02; Si -3.39 6.32 2.62; Si 6.15 3.43 -3.04; Si -3.36 3.88 5.77; Si 0.57 -4.10 6.56; Si 2.91 -0.36 7.18; Si -0.21 -5.83 5.20; Si -0.16 -5.05 -5.96; Si 0.58 5.97 5.02; Si -0.16 2.54 -7.47; Si 3.71 3.83 5.84; Si -6.44 -0.86 -4.52; Si 6.91 1.29 -3.75; Si 6.07 0.04 5.20; Si -5.77 -3.70 4.12; Si 0.63 -3.33 -7.36; Si -2.54 7.58 -1.47; Si 2.91 -4.11 6.39; Si -2.52 2.56 -7.35; Si 0.63 0.44 -8.18; Si -2.51 -5.07 -5.97; Si -5.66 -2.96 -5.23; Si -5.66 0.82 -5.96; Si 5.98 -3.71 4.37; Si 6.13 0.85 -5.93; Si 6.13 -2.97 -5.20; Si 2.98 -3.35 -7.44; Si 2.99 0.40 -8.15; Si 0.56 3.45 7.98; Si -3.32 7.16 -3.70; Si 3.79 -7.86 -0.86; Si -3.31 4.67 -6.68; Si 3.77 -6.67 -4.51; Si 3.77 4.59 -6.65; Si -5.73 3.81 5.83; Si -3.37 -2.48 8.00; Si 3.79 -7.40 3.59; Si 3.70 -2.45 7.91; Si -0.23 5.53 7.19; Si 2.92 3.41 8.00; Si -0.23 -0.74 9.40; Si -3.37 1.35 8.73; Si -2.59 5.57 7.20; Si 3.71 1.30 8.67; Si -3.31 -1.70 -8.80; Si 6.86 1.78 6.54; Si -6.53 -0.36 7.19; Si -2.59 -0.77 9.42; Si -0.22 -4.54 8.73; Si -5.66 4.61 -6.63; Si 3.78 -1.69 -8.96; Si 0.63 4.20 -8.97; Si -5.73 -2.45 7.91; Si -2.58 -4.58 8.68; Si 3.69 -6.20 7.20; Si 2.98 -7.10 -6.68; Si 2.97 4.17 -8.82; Si 2.94 -7.88 5.76; Si -0.16 -3.74 -9.52; Si -0.15 6.28 -8.15; Si -3.30 2.15 -9.51; Si 6.06 -2.48 7.99; Si -0.19 0.01 -10.34; Si -6.44 0.40 -8.15; Si -6.45 -3.35 -7.44; Si 6.91 2.55 -7.35; Si -2.53 0.04 -10.14; Si -5.73 1.29 8.67; Si 3.76 2.08 -9.59; Si 3.77 -5.44 -8.17; Si -3.38 7.65 6.39; Si 0.56 -2.83 10.15; Si -2.53 -3.79 -9.58; Si -0.23 3.05 10.17; Si -2.51 6.32 -8.17; Si 6.06 1.35 8.72; Si -5.65 -1.69 -8.96; Si 6.12 -1.70 -8.80; Si 0.56 0.94 10.83; Si 2.92 -2.85 10.12; Si -2.59 3.06 10.16; Si 0.70 -2.09 -10.97; Si -3.37 5.14 9.39; Si 2.92 0.87 10.84; Si -5.67 2.09 -9.58; Si 6.13 2.15 -9.51; Si 0.56 -6.66 9.43; Si 6.84 -0.78 9.41; Si 0.61 -5.84 -10.15; Si 3.02 -2.10 -11.22; Si -0.12 3.78 -11.23; Si 2.91 -6.62 9.39; Si -2.44 3.80 -10.96; Si 0.56 1.60 -11.92; Si -3.36 -1.21 11.60; Si 2.89 1.59 -11.75; Si 2.96 -5.87 -10.34; Si 6.90 0.04 -10.14; Si 3.72 -1.21 11.64; Si -3.33 5.89 -10.33; Si -6.51 -2.85 10.12; Si -3.37 -5.01 10.84; Si 3.70 -4.94 10.83; Si 0.57 4.68 11.68; Si 6.84 3.05 10.15; Si -6.51 0.86 10.84; Si -3.31 -0.38 -12.26; Si -0.24 -3.25 12.33; Si 2.92 4.66 11.61; Si -3.39 -4.28 -11.74; Si -2.60 -3.35 12.30; Si -0.21 0.53 13.00; Si -5.71 -1.21 11.64; Si -2.58 6.82 10.83; Si -3.39 2.63 12.33; Si 3.69 2.52 12.30; Si -6.41 -2.10 -11.22; Si 6.07 -1.21 11.59; Si 3.70 -4.28 -11.91; Si -2.58 0.53 12.98; Si -0.21 -2.65 -13.00; Si 3.78 -0.36 -12.72; Si -2.53 -2.47 -12.86; Si -6.54 1.59 -11.74; Si 6.11 -0.38 -12.26; Si -0.17 -6.26 -12.27; Si -3.35 3.23 -13.00; Si -5.75 2.53 12.30; Si 3.76 3.40 -12.86; Si 0.61 -1.55 13.74; Si 0.64 5.53 -12.72; Si -5.65 -0.36 -12.72; Si 6.04 2.63 12.32; Si 0.56 -5.36 12.98; Si -2.56 1.21 -13.79; Si 3.84 -7.97 -10.96; Si -0.25 1.06 -14.12; Si 2.93 -1.63 13.87; Si -2.58 7.48 -11.91; Si 2.93 -5.35 13.00; Si -5.68 3.41 -12.86; Si -0.21 4.26 13.89; Si 0.59 -4.68 -13.79; Si -2.54 4.33 13.74; Si 6.85 0.52 12.97; Si 6.08 3.23 -13.00; Si 0.54 2.13 14.57; Si -3.36 6.41 13.00; Si -0.30 -1.24 -14.82; Si 2.89 2.06 14.47; Si 2.90 -4.82 -14.11; Si -3.39 -3.82 14.48; Si -6.50 -1.63 13.87; Si -2.57 -1.95 -15.10; Si 6.87 1.21 -13.79; Si -3.51 0.10 15.07; Si 3.68 -3.75 14.56; Si 3.64 0.00 -15.22; Si -3.44 4.64 -14.82; Si 3.72 3.93 -15.10; Si 3.75 -7.44 13.73; Si -3.39 6.94 -14.11; Si -5.75 -3.75 14.56; Si 6.04 -3.82 14.47; Si -0.37 -5.78 15.07; Si 5.92 0.10 15.07; Si -5.80 0.01 -15.22; Si 0.49 5.89 -15.21; Si -5.71 3.93 -15.10; Si 2.85 -7.12 -14.82"}, "notes_on_the_results": {"doubts": ["In r²SCAN, in the perfect crystal, an electron or hole lies mostly in the host's states and not at the guest, so the energy depends on the cell's size and k-points.", "In PBEsol, in a grain's middle, an electron or hole lies mostly in the host's states and not at the guest, so the energy depends on the cell's size and k-points."]}, "run_times": ["relaxations with the learned potential PET-MAD, which propose the guest's sites, 2 runs (216 to 252 atoms): 84 to 234 s each on 16 vCPUs (AMD EPYC).", "r²SCAN relaxation, 4 runs (216 to 252 atoms): 84 to 237 s each on 8 vCPUs (AMD EPYC).", "r²SCAN relaxation, in which at least one calculation stopped for want of memory, 4 runs: 156 to 202 s each on 8 vCPUs (AMD EPYC).", "r²SCAN relaxation, 2 runs (216 atoms): 19 to 31 s each on one H100.", "r²SCAN relaxation, 4 runs (216 to 252 atoms): 27 to 38 s each on one H200.", "r²SCAN single point, with a search for lower electronic states, in the DFT code, 8 runs (216 to 252 atoms): 13 to 27 s each on one H200.", "r²SCAN band edges of the perfect crystal (2 atoms): 3 s on 16 vCPUs (AMD EPYC).", "r²SCAN relaxation, 25 runs (252 atoms): 269 to 886 s each on 16 vCPUs (AMD EPYC).", "r²SCAN single point, with a search for lower electronic states, in the DFT code, 7 runs (252 atoms): 198 to 529 s each on 16 vCPUs (AMD EPYC).", "HSE06 stresses of the perfect crystal, for its lattice, in the DFT code (2 atoms): 7 s on 16 vCPUs (AMD EPYC).", "HSE06 single point, with a search for lower electronic states, in the DFT code, 3 runs (252 atoms): 29 to 31 s each on one H200.", "HSE06 band edges of the perfect crystal (2 atoms): 5 s on 16 vCPUs (AMD EPYC).", "r²SCAN electronic permittivity of the perfect crystal (2 atoms): 3 s on 16 vCPUs (AMD EPYC).", "DD-PBE0 stresses of the perfect crystal, for its lattice, in the DFT code (2 atoms): 12 s on 16 vCPUs (AMD EPYC).", "DD-PBE0 single point, with a search for lower electronic states, in the DFT code, 2 runs (252 atoms): 34 to 38 s each on one H200.", "DD-PBE0 single point, with a search for lower electronic states, in the DFT code (252 atoms): 33 s on one H100.", "DD-PBE0 band edges of the perfect crystal (2 atoms): 5 s on 16 vCPUs (AMD EPYC).", "PBEsol stresses of the perfect crystal, for its lattice, in the DFT code (2 atoms): 3 s on 16 vCPUs (AMD EPYC).", "PBEsol single point, with a search for lower electronic states, in the DFT code, 3 runs (252 atoms): 215 to 365 s each on 8 vCPUs (AMD EPYC).", "PBEsol band edges of the perfect crystal (2 atoms): 3 s on 16 vCPUs (AMD EPYC).", "r²SCAN single point, with a search for lower electronic states, in the DFT code (252 atoms): 28 s on one H100."]}